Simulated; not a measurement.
{"formula": "YN", "space_group": "P6_3/mmc", "property": "orbital make-up of the electronic states", "method": {"name": "r²SCAN, with Löwdin's projections of the states", "program": "our DFT code", "known_error": "In our tests on 61 crystals, our DFT code and VASP agreed within 0.05 eV on a centre and 1 point on a share nine times in ten, but another choice of orbitals often changes a share by 10 to 60% of itself, and typically moves a centre by 0.1 eV, or by 0.3 for an early metal's d and 0.7 for a metal's p."}, "notes": ["Our DFT code projects the states on free atoms' orbitals, made orthogonal by Löwdin's method, and our own script averages over energy, so counts and shares are approximate.", "A shell's centre is the mean energy of the middle 80% of its filled states, over all its element's atoms, and its marks are the means around their 10% and 90% points. Its count includes its share of the bonds, so a formally empty shell has one too.", "What a shell has below the lowest energy that is counted, as in the 2s bands of N, O and F, is left out, so its count can be short.", "Energies are from the valence-band top, and states are counted down to −12 eV. A shell may have gaps between its marks, so its centre is a mean and needn't be a level. Weight in a distant band can pull a mark far out, and the centre too.", "The shares of the highest filled and the lowest empty state are means over any states that are degenerate with them. Those within 0.3 eV can differ, since a flatter band nearby can outweigh that state.", "The rest of the states lies in shells that aren't named, such as most elements' outer s, or in no orbital, as between the atoms. Most metals' empty p shells aren't projected on, so their neighbours' counts and shares take in part of that weight.", "The d shell of Y is wide enough to take in part of the neighbours' states, so its weight in the filled states can be too high.", "The remaining notes are on the crystal's structure and ground state.", "The gap in r²SCAN is typically 20 to 30% too narrow, by our tests."], "values": {"filled_shells": {"Y 4d": {"electrons_per_atom": 1.4, "centre_eV": -1.96, "lower_mark_eV": -2.9, "upper_mark_eV": -1.2}, "N 2p": {"electrons_per_atom": 4.2, "centre_eV": -1.76, "lower_mark_eV": -2.8, "upper_mark_eV": -1.0}}, "shares_within_0.3_eV_of_the_valence_band_top_percent": {"N 2p": 92, "Y 4d": 5, "the rest": 4}, "shares_within_0.3_eV_of_the_conduction_band_bottom_percent": {"Y 4d": 95, "N 2p": 4, "the rest": 1}, "shares_of_the_highest_filled_state_percent": {"N 2p": 97, "the rest": 3}, "shares_of_the_lowest_empty_state_percent": {"Y 4d": 99, "the rest": 1}}, "structure": {"cell": {"a": 4.019, "c": 4.904}, "sites": [["Y", "2c", "1/3", "2/3", 0.25], ["N", "2d", "1/3", "2/3", 0.75]], "relaxed_in": "r²SCAN", "starting_structure": "a calculated one from the Materials Project"}, "ground_state": {"method": "r²SCAN", "program": "our DFT code", "energy_above_hull_meV_per_atom": 105, "magnetic_order": "none"}, "notes_on_the_results": {"notes": ["The remaining notes are on the crystal's structure and ground state.", "The crystal lies 105 meV per atom above another structure of this formula, a measured one (COD 1538753) in space group Fm-3m."]}, "run_times": {"this_property": ["Our DFT code, r²SCAN single point with density of states (4 atoms, 245 k-points, 3,072-point k-mesh for the density of states): 9 s on 4 vCPUs (AMD EPYC)."]}}